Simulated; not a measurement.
{"formula": "Li2PtH6", "space_group": "Fm-3m", "property": "point defect", "of": {"defect": "interstitial Pt"}, "method": {"name": "HSE06 supercell at one k-point, with the atoms held where r²SCAN left them after a search in PBEsol, and corrected for its size", "program": "VASP 6.6.1, with our DFT code for the band gap and the permittivities, our DFT code for the search for higher spins, and pydefect 0.10.1 for the correction"}, "notes": ["The remaining notes are on the crystal's structure and ground state.", "The gap in r²SCAN is typically 20 to 30% too narrow, by our tests."], "caution": "Some of these results are doubtful; see the notes after them.", "structure": {"cell": {"a": 6.692}, "sites": [["Li", "8c", 0.25, 0.25, 0.25], ["Pt", "4a", 0, 0, 0], ["H", "24e", 0.2436, 0, 0]], "relaxed_in": "r²SCAN", "starting_structure": "a calculated one from the Materials Project"}, "values": {"host_band_gap_eV": 3.9, "stable_charges": [4, 3, 2, 1, 0, -1, -2], "further_charges_may_be_stable": true, "transition_levels": [{"charges": "+4/+3", "above_valence_band_eV": null, "below_conduction_band_eV": null}, {"charges": "+3/+2", "above_valence_band_eV": null, "below_conduction_band_eV": null}, {"charges": "+2/+1", "above_valence_band_eV": null, "below_conduction_band_eV": null}, {"charges": "+1/0", "above_valence_band_eV": 2.52, "below_conduction_band_eV": 1.38}, {"charges": "0/-1", "above_valence_band_eV": 3.76, "below_conduction_band_eV": 0.14}, {"charges": "-1/-2", "above_valence_band_eV": 3.77, "below_conduction_band_eV": 0.13}]}, "ground_state": {"method": "r²SCAN", "program": "our DFT code", "energy_above_hull_meV_per_atom": 0, "magnetic_order": "none"}, "notes_on_the_results": {"notes": ["Charges from +4 to −2 were calculated, in a supercell of 72 atoms whose images lie 9.5 Å apart. There, at one mean-value k-point, away from Γ, VASP relaxed 16 defect structures with PBEsol, and then, with r²SCAN, the best at each charge that the defect held. A relaxation stops, often at its first step in the second functional, once it is predicted to gain under 4 meV more in the first or 8 meV in the second, and that gain is counted. One that runs out of steps may have up to 50 meV left. The size correction (after Kumagai and Oba) uses a static permittivity of 12.3.", "VASP then ran HSE06 on seven of the defect's structures and on the perfect cell, with the atoms held. Those are the states that were stable in r²SCAN or might become so, with any other spin that lay lowest in PBEsol but that neither of the two could hold, and the hybrid hasn't tested any other charge. The valence-band top is the perfect cell's highest level, moved by r²SCAN's step from its k-point to the true top, and the gap of 3.9 eV is HSE06's by our DFT code. These values leave out spin–orbit coupling, which narrows the ground state's gap by 0.06 eV.", "As the Fermi level rises through the gap, the defect's charge goes from +4 to +3, then +2, then +1, then 0, then −1, then −2. (+1/0) lies 2.52 eV above the valence-band top and 1.38 eV below the conduction-band bottom. (0/−1) lies 3.76 eV above the valence-band top and 0.14 eV below the conduction-band bottom. (−1/−2) lies 3.77 eV above the valence-band top and 0.13 eV below the conduction-band bottom.", "At a charge of +4, it has 6 H at 1.67 to 1.70 Å, and 4 H atoms have moved 0.7 to 0.8 Å off their sites. At a charge of +3, with one unpaired electron and 45% of the atoms' spin on one Pt, it has 6 H at 1.71 to 1.79 Å, and 4 H atoms have moved 0.7 to 0.8 Å off their sites. At a charge of +2, it has 6 H at 1.67 to 1.90 Å. At a charge of +1, with one unpaired electron and 48% of the atoms' spin on one Pt, it has 6 H at 1.74 to 1.78 Å. At a charge of 0, it has 6 H at 1.74 to 1.80 Å.", "Where a closed shell's last filled and first empty orbitals lay close in energy and were at least partly localised, our DFT code relaxed it in r²SCAN both without spin and as a triplet. For the charge of +2, where they lay 0.71 eV apart, the triplet lies 0.06 eV higher than the closed shell. So the spin at +2 is unsure in r²SCAN. Our DFT code then ran HSE06 on both spins, each held at its own structure in r²SCAN. In HSE06 the triplet at +2 is 0.16 eV higher than the closed shell. No state with opposed spins and no net moment was sought.", "At a charge of +4 and −2 at least one starting structure didn't settle, or rearranged the whole cell, and is left out. Where Pt has a partly filled d or f shell, its levels are less sure, since its structures and spins come from semilocal functionals, and a hybrid too can misplace such a shell. That near the conduction-band bottom, and at so high a charge, (−1/−2) may not lie in the gap at all, given the error of the correction for the cell's size.", "No charge more positive than +4 was calculated, though it may reach one, so a level may be missing. Each charge's spin was chosen at a k-point that splits degenerate levels, and in PBEsol unless another came close there or a triplet was run as above, so a higher one may be the true one. Only its likeliest places were calculated, so a lower one may have been missed. Only the nearest neighbours are listed, so longer bonds may be left out.", "The charges +3 and −1 are stable by 0.06 eV at most, which is within this method's error, so they may not all be stable. In such a compound of Pt, HSE06's gap may be too wide as well as too narrow, and the levels' depths err with it.", "At one or more charges, the potentials at the distant atoms, on which the correction for the supercell's size is aligned, disagree among themselves. So that correction is unusually uncertain there, and the values that it's likeliest to spoil aren't given."], "on_the_method": {"known_error": "This sort of defect wasn't checked systematically, but donors' levels deeper than 0.1 eV were 0.3 eV from measured ones on average, and anion vacancies' 0.5 eV."}}, "run_times": {"this_property": ["Our DFT code, HSE06 single point with band energies (9 atoms, 4×4×4 k-mesh, bands at 2 k-points): 4 s on 16 vCPUs (Intel Xeon).", "Our DFT code, r²SCAN single point with band energies (9 atoms, 6×6×6 k-mesh, bands at 4 k-points): 3 s on 4 vCPUs (AMD EPYC).", "Our DFT code, r²SCAN DFPT Γ-point phonons, permittivity and Born charges with their ground state (9 atoms, 5×5×5 k-mesh, 6×6×6 k-mesh for the field's response in a reduced basis, 10×10×10 k-mesh for the sum of the electric susceptibility): 71 s on 4 vCPUs (Intel Xeon).", "pydefect, finite-size charge corrections, 30 runs: 2 to 6 s each on 4 vCPUs, summing to 75 s.", "Our DFT code, r²SCAN relaxation of a supercell's atoms, to compare its spins, 2 runs (73 atoms, 1 k-point): 73 s (6 steps) and 4.6 min (spin-polarised, 11 steps) on 4 vCPUs (Intel Xeon).", "Our DFT code, HSE06 single point of a supercell, to compare its spins, 2 runs (73 atoms, 1 k-point): 89 s and 2.5 min (spin-polarised) on 4 vCPUs (Intel Xeon).", "Its runs, timed or not, include those on the perfect crystal, and the semilocal search for the defect's structures."]}}